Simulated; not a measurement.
{"formula": "CdZnSe2", "space_group": "Pmn2_1", "property": "point defect", "of": {"defect": "interstitial H"}, "method": {"name": "DD-RSH-CAM supercell at one k-point, with the atoms held where r²SCAN+rVV10 left them after a search in PBEsol, and corrected for its size", "program": "VASP 6.6.1, with our DFT code for the band gap and the permittivities, and pydefect 0.10.1 for the correction", "known_error": "Hydrogen's levels were 0.13 eV from measured ones on average in eight semiconductors."}, "notes": ["Charges from +1 to −1 were calculated, in a supercell of 48 atoms whose images lie 9.9 Å apart. There, at one mean-value k-point, away from Γ, VASP relaxed twelve defect structures with PBEsol, and then, with r²SCAN+rVV10, the best at each charge that the defect held. A relaxation stops, often at its first step in the second functional, once it is predicted to gain under 4 meV more in the first or 8 meV in the second, and that gain is counted. One that runs out of steps may have up to 50 meV left. The size correction (after Kumagai and Oba) uses a static permittivity of 9.4 to 9.8 by axis.", "Only its likeliest places were calculated, so a lower one may have been missed. Only the nearest neighbours are listed, so longer bonds may be left out.", "The remaining notes are on the crystal's structure and ground state.", "The gap in r²SCAN+rVV10 is typically 20 to 30% too narrow, by our tests."], "caution": "Some of these results are doubtful; see the notes after them.", "values": {"host_band_gap_eV": 2.41, "stable_charges": [1, -1], "transition_levels": [{"charges": "+1/-1", "above_valence_band_eV": 1.79, "below_conduction_band_eV": 0.62}]}, "structure": {"cell": {"a": 4.119, "b": 7.26, "c": 6.751}, "sites": [["Cd", "2a", 0, 0.0935, 0], ["Zn", "2a", 0, 0.4228, 0.4973], ["Se", "2a", 0, 0.1042, 0.6106], ["Se", "2a", 0, 0.4351, 0.1325]], "relaxed_in": "r²SCAN+rVV10", "starting_structure": "a calculated one from the Alexandria database"}, "ground_state": {"method": "r²SCAN+rVV10", "program": "our DFT code", "energy_above_hull_meV_per_atom": 17, "magnetic_order": "none"}, "notes_on_the_results": {"notes": ["VASP then ran DD-RSH-CAM on three of the defect's structures and on the perfect cell, with the atoms held. Those are the states that were stable in r²SCAN or might become so, and the hybrid hasn't tested any other charge. The valence-band top is the perfect cell's highest level, moved by r²SCAN's step from its k-point to the true top, and the gap of 2.4 eV is DD-RSH-CAM's by our DFT code. DD-RSH-CAM's share of exact exchange falls from 100% at short range to 16% at long range, which is the inverse of the crystal's electronic permittivity, and is half way between at 0.4 Å.", "As the Fermi level rises through the gap, the defect's charge goes from +1 to −1. (+1/−1) lies 1.79 eV above the valence-band top and 0.62 eV below the conduction-band bottom. It takes more than one electron at once (negative U), and there the charge 0 lies 0.60 eV higher by a hydrogen-like estimate.", "Counting from the valence-band top, the study from r²SCAN+rVV10's energies, in HSE06's gap of 1.8 eV, has (+1/−1) at 1.32 eV. That puts (+1/−1) 0.53 eV below HSE06's conduction-band bottom.", "At a charge of +1, it has 1 Se at 1.49 Å. At a charge of −1, it has 1 Zn at 1.70 Å and 2 Cd at 2.19 to 2.22 Å, and one Zn atom has moved 0.7 Å towards it.", "At a charge of +1, DD-RSH-CAM leaves a force of 1.0 eV/Å, net of any in the perfect cell, on an atom, so that state might gain up to some tenths of an eV by relaxing.", "The remaining notes are on the crystal's structure and ground state.", "Another structure of this formula, one built by analogy in space group I-42d, lies 13 meV per atom below the crystal."]}, "run_times": {"this_property": ["Our DFT code, r²SCAN DFPT permittivity and Born charges with their ground state (8 atoms, 128 k-points, further k-points of its own for the field's response): 1.7 min on 16 vCPUs (AMD EPYC).", "Our DFT code, RPA@r²SCAN dielectric matrix at one q-point with its ground state (8 atoms, 2 k-points, 842 empty bands, 150 eV screening cutoff): 16 s on 16 vCPUs (AMD EPYC).", "Our DFT code, DD-RSH-CAM single point (8 atoms, 108 k-points): 2.4 min on 16 vCPUs (AMD EPYC).", "Our DFT code, r²SCAN single point, 2 runs (8 atoms): 6 s (54 k-points) and 13 s (180 k-points) on 4 vCPUs (AMD EPYC).", "Our DFT code, r²SCAN single point with band energies, 3 runs (8 atoms): from 7 s (54 k-points, bands at 4 k-points) to 16 s (108 k-points, bands at 4 k-points) on 4 vCPUs (AMD EPYC), summing to 36 s.", "Our DFT code, HSE06 single point (8 atoms, 108 k-points): 83 s on 16 vCPUs (AMD EPYC).", "Our DFT code, r²SCAN DFPT Γ-point phonons, permittivity and Born charges with their ground state (8 atoms, 128 k-points, further k-points of its own for the field's response): 2.5 min on 16 vCPUs (AMD EPYC).", "pydefect, finite-size charge corrections, 17 runs: 2 to 3 s each on 4 vCPUs (AMD EPYC), summing to 35 s.", "Its runs, timed or not, include those on the perfect crystal, and the semilocal search for the defect's structures."]}}